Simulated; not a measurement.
{"formula": "AlTe", "space_group": "R-3m", "property": "spin–orbit splittings at the band edges", "method": {"name": "r²SCAN with spin–orbit coupling", "program": "dft", "known_error": "In our tests on 11 semiconductors with no atom heavier than tellurium, r²SCAN's split-off energies were typically 5% under the measured ones (in Carrier and Wei, arXiv:cond-mat/0403409), while its gaps are usually too narrow, and its spin splittings have had only one test against measurement (Sakano et al., arXiv:1205.3005)."}, "notes": ["The bands, and so the gap, were made self-consistent with spin–orbit coupling, with no atom moved.", "The crystal has an inversion, which with time reversal keeps every level twofold, so no band's spins are split.", "Coordinates of k are in the reciprocal axes of the conventional cell.", "The remaining notes are on the crystal's structure and ground state.", "The gap in r²SCAN+rVV10 is typically 20 to 30% too narrow, by our tests."], "structure": {"cell": {"a": 4.095, "c": 25.921}, "sites": [["Al", "6c", 0, 0, 0.0492], ["Te", "6c", 0, 0, 0.2356]], "relaxed_in": "r²SCAN+rVV10", "starting_structure": "a calculated one from the Alexandria database"}, "values": {"r²SCAN_gap_without_the_coupling_eV": 1.27, "r²SCAN_gap_with_the_coupling_eV": 1.21, "valence_top_at": "zone-boundary point k = (0, 0, 1.5)", "conduction_bottom_at": "zone-boundary point k = (0, 0.5, 1)", "valence_spin_splitting_meV": 0, "valence_spin_splitting_coefficient_α_eV_Å": 0, "conduction_spin_splitting_meV": 0, "conduction_spin_splitting_coefficient_α_eV_Å": 0}, "ground_state": {"method": "r²SCAN+rVV10", "program": "dft", "energy_above_hull_meV_per_atom": 4, "magnetic_order": "none"}, "notes_on_the_results": {"notes": ["Without the coupling, neither edge is a threefold level that lies clear of the other bands, so no split-off energy is given.", "The remaining notes are on the crystal's structure and ground state.", "The crystal's relaxation began in space group C2/m with 4 atoms in the primitive cell, and ended within 0.03 Å of the higher symmetry of space group R-3m."]}, "run_times": {"this_property": ["r²SCAN single point, 2 runs (4 atoms): 7 s (72 k-points) and 12 s (288 k-points) on 4 vCPUs (Intel Xeon).", "r²SCAN single point with band energies, 2 runs (4 atoms, 72 k-points): 8 s (bands at 32 k-points) and 12 s (bands at 132 k-points) on 4 vCPUs (Intel Xeon).", "r²SCAN+SOC single point with band energies (4 atoms, 72 k-points, with a search for the band edges over many further k-points): 8 s on 16 vCPUs (Intel Xeon).", "Together these used 4.7 vCPU-minutes."]}}